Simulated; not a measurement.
{"formula": "Ba4In2Te2Se5", "space_group": "P4/mbm", "property": "point defect", "of": {"defect": "La on Ba's site", "site": ["Ba", "4g", 0.155, 0.655, 0]}, "method": {"name": "r²SCAN+rVV10 supercell at one k-point, searched from several starting structures in PBEsol, corrected for its size, and set against HSE06's band edges", "program": "VASP 6.6.1, with our DFT code for the band edges and the permittivity, and pydefect 0.10.1 for the correction"}, "notes": ["Charges from +2 to −1 were calculated, in a supercell of 52 atoms whose images lie 12.2 Å apart. There, at one mean-value k-point, away from Γ, VASP relaxed 14 defect structures with PBEsol, and then, with r²SCAN+rVV10, the best at each charge that the defect held. A relaxation stops, often at its first step in the second functional, once it is predicted to gain under 4 meV more in the first or 8 meV in the second, and that gain is counted. One that runs out of steps may have up to 50 meV left. The size correction (after Kumagai and Oba) uses a static permittivity of 13.3 to 14.2 by axis. Of two sites it is on the one that is lowest at a charge of +1, by 0.45 eV in PBEsol. Its other charges were started only there, and on another site its levels may differ.", "Where La has a partly filled d or f shell, its levels are less sure, since r²SCAN misplaces such a shell.", "The remaining notes are on the crystal's structure and ground state.", "The gap in r²SCAN+rVV10 is typically 20 to 30% too narrow, by our tests.", "With spin–orbit coupling a gap in r²SCAN+rVV10 is usually too narrow, so it needn't be nearer the real one than the gap without."], "caution": "Some of these results are doubtful; see the notes after them.", "values": {"host_band_gap_eV": 2.67, "stable_charges": null, "transition_levels": [{"charges": "+1/0", "above_valence_band_eV": null, "below_conduction_band_eV": null}, {"charges": "0/-1", "above_valence_band_eV": null, "below_conduction_band_eV": null}], "formation_energy_with_fermi_level_at_valence_band_top_eV": {"+2": -0.91, "+1": -1.3, "0": null, "-1": 2.88}, "formation_energy_with_fermi_level_in_mid_gap_eV": null, "growth_for_these_energies": {"favours_the_defect": "most", "chemical_potentials_from_elements_at_0_K_eV": {"La": -3.76, "Ba": -3.36}, "in_equilibrium_with": ["solid BaTe from the Materials Project", "solid InTe (structure by analogy)", "solid In₄Te₃ from the Materials Project", "solid BaLa₂Se₄ from the Materials Project"]}, "unpaired_electrons": {"+1": 0, "0": 1, "-1": 0}}, "structure": {"cell": {"a": 8.605, "c": 11.338}, "sites": [["Ba", "4e", 0, 0, 0.2867], ["Ba", "4g", 0.155, 0.655, 0], ["In", "4f", 0, 0.5, 0.345], ["Te", "4h", 0.1815, 0.6815, 0.5], ["Se", "2a", 0, 0, 0], ["Se", "8k", 0.3408, 0.8408, 0.1977]], "relaxed_in": "r²SCAN+rVV10", "starting_structure": "a calculated one from the Materials Project"}, "ground_state": {"method": "r²SCAN+rVV10", "program": "our DFT code", "energy_above_hull_meV_per_atom": 0, "magnetic_order": "none"}, "notes_on_the_results": {"notes": ["Aligned by the mean electrostatic potential, HSE06's valence-band top lies 0.30 eV below r²SCAN+rVV10's, and its conduction-band bottom 0.19 eV above r²SCAN+rVV10's, whose gap is 2.17 eV with the supercell's settings. These values leave out spin–orbit coupling, which narrows the ground state's gap by 0.14 eV. Unless it is said below, a deep level stays put while those edges move, so its depth changes by that edge's shift.", "The charges' crossing (+1/−1) lies 2.09 eV above the valence-band top.", "At a charge of +1, it has 8 Se at 3.03 to 3.39 Å and 1 Ba at 3.87 Å, where Ba had 8 Se at 3.18 to 3.51 Å and 1 Ba at 3.77 Å. At a charge of −1, it has 8 Se at 2.81 to 3.47 Å and 1 Ba at 3.86 Å, where Ba had 8 Se at 3.18 to 3.51 Å and 1 Ba at 3.77 Å. At a charge of 0 the defect has the localised electron. 34% of its orbital is on one In, with 25% in all on two Te, 18% in all on two Se and 8% on one La, up to 5.6 Å away. The In's 2 bonds to Se, of 2.55 to 2.59 Å, lengthen by 0.11 Å, and its 2 bonds to Te, of 2.83 Å, lengthen by 0.18 Å.", "The following capture's numbers are only for information, and aren't settled, since the energy of one of its two charges isn't. At a charge of 0 the defect can capture a hole from the valence-band top, which frees 1.94 eV. The atoms then move, by 4.8 amu^½ Å in mass-weighted distance, and give 0.58 eV to phonons, so the emission peaks at 1.36 eV. Of that relaxation, 0.15 eV is the correction for the cell's size, mostly for the ions' polarisation beyond it. The motion and its forces are only those within the cell. By the forces that set off that motion, the phonons' mean energy is 16 meV, and so the Huang–Rhys factor is 36. That makes the band 0.23 eV wide at half its height in the cold, and 0.41 eV at 300 K. The two states' parabolas cross 0.80 eV up, which is the classical barrier to capture without light. Any error in HSE06's gap passes into these energies.", "At a charge of 0 the electron is loosely trapped. In our tests such ones came out up to 1.1 eV deeper than in HSE06, so that charge's energy and levels aren't settled. That charge may be the lowest in mid-gap, so the energy there isn't settled.", "These numbers aren't settled, and are only for information. The charges that came out stable are +1, 0 and −1. With the Fermi level at the valence-band top, the formation energy came out at 0.64 eV at a charge of 0. A localised carrier's energy is from an orbital of the distorted cell without it, and moves with its band edge from r²SCAN to HSE06. Counted from the valence-band top, the runs put the level (+1/0) at 1.94 eV and the level (0/−1) at 2.25 eV. In mid-gap the formation energy came out at 0.03 eV.", "With the Fermi level less than 1.30 eV above the valence-band top its energy is below zero, so it would form until it had pushed the Fermi level back.", "At a charge of +2, where it isn't stable, the last carriers may be the band's own, which only so small a cell holds near the defect. Only the nearest neighbours are listed, so longer bonds may be left out. HSE06 often makes so wide a gap too narrow, by a few tenths of an eV or, in the widest, by over 2 eV, so levels may lie further from one edge or both than is given, and one just inside the true gap may be missed. The edges' error also passes into the formation energies of charged states, and of those with a shallow or localised carrier.", "The remaining notes are on the crystal's structure and ground state.", "The ground state's band edges weren't searched for again with spin–orbit coupling, so its gap with that may be too wide."], "on_the_method": {"known_error": "Twenty donors' levels were 0.15 eV from measured ones on average, but the seven deeper than 0.1 eV were 0.4 off and the worst 1.4; formation energies were 0.5 eV off for Schottky and Frenkel pairs, nearly all in halides, and a like calculation of neutral oxygen vacancies was 0.8 eV off."}}, "run_times": {"this_property": ["Our DFT code, r²SCAN single point, 2 runs (26 atoms): 15 s (18 k-points) and 37 s (54 k-points) on 4 vCPUs (Intel Xeon 6975P-C).", "Our DFT code, r²SCAN single point with band energies, 3 runs (26 atoms, 18 k-points): from 27 s (bands at 4 k-points) to 97 s (bands at 16 k-points) on 4 vCPUs, summing to 2.8 min.", "Our DFT code, r²SCAN single point with band energies (26 atoms, 18 k-points, bands at 25 k-points): 4 s on one H100 GPU.", "Our DFT code, HSE06 single point with band energies (26 atoms, 18 k-points, bands at 3 k-points): 3.9 min on 32 vCPUs (AMD EPYC).", "Our DFT code, r²SCAN single point with band energies (26 atoms, 32 k-points, bands at 4 k-points): 33 s on 4 vCPUs (Intel Xeon 6975P-C).", "Our DFT code, r²SCAN DFPT Γ-point phonons, permittivity and Born charges with their ground state (26 atoms, 36 k-points, further k-points of its own for the field's response): 2.1 min on 16 vCPUs (AMD EPYC).", "pydefect, finite-size charge corrections, 22 runs: 2 to 3 s each on 4 vCPUs, summing to 54 s.", "Its runs, timed or not, include those on the perfect crystal, and any on an element, but not those behind its hull of competing phases."]}}